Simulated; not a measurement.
{"formula": "CuNiSbSe3", "space_group": "P2_12_12_1", "property": "band gap", "method": {"name": "HSE06, without phonons or spin–orbit coupling, but for the values that name the coupling", "program": "dft", "known_error": "In our tests on eight compounds of Cr, Fe, Co or Ni without moments, HSE06's gap was always wider than the measured one, by 0.5 to 2.3 eV, about as much as it lay above plain r²SCAN's."}, "notes": ["HSE06's band edges were sought on its k-mesh, at points where the ground state's bands lie at or near their edges, and where its own levels pointed to a narrower gap. So a place that symmetry doesn't fix is usually taken from those bands, and is only rough.", "The change that spin–orbit coupling makes to the gap is from HSE06 made self-consistent with it.", "Coordinates of k are in the reciprocal axes of the conventional cell."], "caution": "The crystal's structure or ground state is in some doubt; see the notes after the results.", "structure": {"cell": {"a": 5.09, "b": 7.824, "c": 12.961}, "sites": [["Cu", "4a", 0.0239, 0.1174, 0.4394], ["Ni", "4a", 0.0153, 0.6352, 0.7471], ["Sb", "4a", 0.0622, 0.1308, 0.1382], ["Se", "4a", 0.2168, 0.1306, 0.9106], ["Se", "4a", 0.2202, 0.3796, 0.7024], ["Se", "4a", 0.2306, 0.6296, 0.9065]], "relaxed_in": "r²SCAN", "starting_structure": "a calculated one from the Open Quantum Materials Database"}, "values": {"band_gap_eV": 1.12, "gap_type": "indirect", "valence_top_at": "near k = (0.4, 0.17, 0.06)", "conduction_bottom_at": "near k = (0.33, 0, 0)", "least_direct_gap_eV": 1.16, "least_direct_gap_at": "near k = (0.36, 0, 0)", "band_gap_with_spin_orbit_eV": 1.08, "least_direct_gap_with_spin_orbit_eV": 1.11}, "ground_state": {"method": "r²SCAN", "program": "dft", "energy_above_hull_meV_per_atom": 18, "band_gap_eV": 0.36, "band_gap_with_spin_orbit_eV": 0.34, "magnetic_order": "none"}, "notes_on_the_results": {"notes": ["At their nearest, the two edges' k-points lie 0.16 Å⁻¹ apart.", "The coupling changes the ground state's gap by at most a third, and on average narrows its direct gaps by under a third of the least one, so the bands are taken not to be inverted by it.", "The remaining notes are on the crystal's structure and ground state.", "The ground state's band edges weren't searched for again with spin–orbit coupling, so its gap with that may be too wide."]}, "run_times": {"this_property": ["HSE06 single point with band energies (24 atoms, 54 k-points, bands at 11 k-points): 77 s on 32 vCPUs (AMD EPYC).", "HSE06 single point with band energies, 2 runs (24 atoms): 61 s (8 k-points, bands at 9 k-points) and 70 s (18 k-points, bands at 11 k-points) on 16 vCPUs (AMD EPYC).", "HSE06+SOC single point with band energies (24 atoms, 18 k-points, bands at 2 k-points): 5.1 min on 32 vCPUs (AMD EPYC).", "Together these used 4.0 vCPU-hours."]}}